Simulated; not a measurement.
{"formula": "SrYAgSe3", "space_group": "Cmcm", "property": "band gap", "method": {"name": "HSE06, without phonons or spin–orbit coupling, but for the values that name the coupling", "program": "dft", "known_error": "In our tests on 80 compounds of Cu or Ag, HSE06 missed the measured gap by 0.35 eV on average, and was usually too narrow."}, "notes": ["Coordinates of k are in the reciprocal axes of the conventional cell."], "caution": "The crystal's structure or ground state is in some doubt; see the notes after the results.", "structure": {"cell": {"a": 4.163, "b": 13.716, "c": 10.627}, "sites": [["Ag", "4c", 0, 0.4723, 0.25], ["Sr", "4c", 0, 0.7547, 0.25], ["Y", "4a", 0, 0, 0], ["Se", "4c", 0, 0.0892, 0.25], ["Se", "8f", 0, 0.3584, 0.0548]], "relaxed_in": "r²SCAN+rVV10", "starting_structure": "a calculated one, made by putting other elements into a structure from the Materials Project or the Crystallography Open Database and relaxing it with the learned potential PET-OMat"}, "values": {"band_gap_eV": 2.18, "gap_type": "indirect", "valence_top_at": "Γ", "conduction_bottom_at": "zone-boundary point k = (0, 1, 0)", "least_direct_gap_eV": 2.41, "least_direct_gap_at": "zone-boundary point k = (0, 1, 0)", "band_gap_with_spin_orbit_eV": 2.09}, "ground_state": {"method": "r²SCAN+rVV10", "program": "dft", "energy_above_hull_meV_per_atom": 9, "band_gap_eV": 1.72, "magnetic_order": "none"}, "notes_on_the_results": {"notes": ["The gap with spin–orbit coupling is HSE06's, less the 0.09 eV that the coupling takes from the gap in r²SCAN on this structure.", "The remaining notes are on the crystal's structure and ground state.", "The crystal lies 9 meV per atom above another structure of this formula, one from Alexandria in space group P2_1/m."]}, "run_times": {"this_property": ["HSE06 single point (12 atoms, 48 k-points): 29 s on 16 vCPUs (AMD EPYC).", "r²SCAN single point, 2 runs (12 atoms): 11 s (48 k-points) and 19 s (144 k-points) on 4 vCPUs (AMD EPYC).", "r²SCAN single point with band energies, 2 runs (12 atoms, 48 k-points): 12 s (bands at 8 k-points) and 22 s (bands at 52 k-points) on 4 vCPUs (AMD EPYC).", "r²SCAN+SOC single point with band energies (12 atoms, 48 k-points, with a search for the band edges over many further k-points): 23 s on 16 vCPUs (AMD EPYC).", "Together these used 18 vCPU-minutes.", "Of these, the runs added for a study of the band edges with spin–orbit coupling (methods run: r²SCAN, r²SCAN+SOC) used 10 vCPU-minutes.", "A calculation may also rest on runs that weren't added for it."]}}